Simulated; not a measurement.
{"formula": "ZrRhIr2", "space_group": "P4/mmm", "property": "orbital make-up of the electronic states", "method": {"name": "r²SCAN, with Löwdin's projections of the states", "program": "our DFT code", "known_error": "In our tests on 61 crystals, our DFT code and VASP agreed within 0.05 eV on a centre and 1 point on a share nine times in ten, but another choice of orbitals often changes a share by 10 to 60% of itself, and typically moves a centre by 0.1 eV, or by 0.3 for an early metal's d and 0.7 for a metal's p."}, "notes": ["Our DFT code projects the states on free atoms' orbitals, made orthogonal by Löwdin's method, and our own script averages over energy, so counts and shares are approximate.", "A shell's centre is the mean energy of the middle 80% of its filled states, over all its element's atoms, and its marks are the means around their 10% and 90% points. Its count includes its share of the bonds, so a formally empty shell has one too.", "Energies are from the Fermi level, and states are counted down to −12 eV, or −17 for Zr 4d. A shell may have gaps between its marks, so its centre is a mean and needn't be a level. Weight in a distant band can pull a mark far out, and the centre too.", "Densities of states are of both spins, and are converged to about 5%, except beside narrow peaks and in dips. Those at the Fermi level are averaged over about 0.1 eV, so beside a steep edge they take in its tail.", "The rest of the states lies in shells that aren't named, such as most elements' outer s, or in no orbital, as between the atoms. Most metals' empty p shells aren't projected on, so their neighbours' counts and shares take in part of that weight.", "These states are calculated without spin–orbit coupling, which would split Ir 5d."], "structure": {"cell": {"a": 3.937, "c": 3.965}, "sites": [["Zr", "1a", 0, 0, 0], ["Rh", "1c", 0.5, 0.5, 0], ["Ir", "2e", 0, 0.5, 0.5]], "relaxed_in": "r²SCAN", "starting_structure": "a calculated one from the Alexandria database"}, "values": {"filled_shells": {"Zr 4d": {"electrons_per_atom": 3.0, "centre_eV": -3.09, "lower_mark_eV": -5.5, "upper_mark_eV": -0.6}, "Rh 4d": {"electrons_per_atom": 8.2, "centre_eV": -2.72, "lower_mark_eV": -5.0, "upper_mark_eV": -0.8}, "Ir 5d": {"electrons_per_atom": 7.9, "centre_eV": -2.93, "lower_mark_eV": -5.1, "upper_mark_eV": -0.8}}, "states_at_the_fermi_level_per_eV_per_atom": 0.66, "mean_states_per_eV_per_atom_in_ranges_from_the_fermi_level": {"−1.5 to 0 eV": 1.16, "−0.3 to 0 eV": 0.96, "0 to 0.3 eV": 0.54, "0 to 1.5 eV": 0.47}, "shares_at_the_fermi_level_percent": {"Ir 5d": 48, "Rh 4d": 21, "Zr 4d": 14, "the rest": 17}, "states_at_the_fermi_level_per_eV_per_atom_of_its_element": {"Zr 4d": 0.38, "Rh 4d": 0.55, "Ir 5d": 0.63}}, "ground_state": {"method": "r²SCAN", "program": "our DFT code", "energy_above_hull_meV_per_atom": 0, "magnetic_order": "none"}, "notes_on_the_results": {"notes": ["Within 1.5 eV of the Fermi level the density of states, per eV and atom and averaged over about 0.1 eV, is highest (1.68) at −1.15 eV. Within 1.5 eV of the Fermi level it is lowest (0.16) at the upper end of that range."]}, "run_times": {"this_property": ["Our DFT code, r²SCAN single point with density of states (4 atoms, 9×9×9 k-mesh, 17×17×17 k-mesh for the density of states): 16 s on 4 vCPUs (AMD EPYC)."]}}